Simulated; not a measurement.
{"material": "amorphous SiO₂/largely crystalline HfO₂ with an oxide layer of 50% Ra and 50% Yb", "family": "dipole layers between amorphous silica and largely crystalline hafnia", "design": {"dopant": "Yb", "codopant": "Ra", "share": 50}, "added_cations_1e14_per_cm2": {"Ra": 3.63, "Yb": 3.63}, "method": "Learned potentials made this structure. NEP89 quenched the two films, and PET-MAD relaxed them, and then, with every mass set to 25 u, melted the middle of the stack at 5000 K, held it at 3200 K for 4.5 ps, cooled it to 1400 K in 9 ps and then to 100 K, and relaxed it. r²SCAN in VASP at 420 eV (PAW, Γ point, dipole correction) then relaxed it for up to 12 steps, towards 0.12 eV/Å. Atoms tagged 0 stayed where the potentials put them, and those tagged 2 moved as one body. A threshold shift is the vacuum step of a blank, which is the same stack with a layer of HfO₂, less this stack's. The learned potential is poor for open 4f shells, so it melted Lu in place of Yb, and only the DFT relaxation tells the two apart. There Yb is trivalent, with its 4f electrons held in the core, so their levels are left out of the gap. Our DFT code has no PAW file of Eu, Gd or Yb with 4f in the core, so VASP calculated these cells. The undoped ones are our DFT code's.", "check_against_measurements": "This method missed its check: for six elements, differences between mean shifts were 0.32 V off, where 0.25 was allowed and predicting no change gives 0.44. That supports a large change's direction, and not its size. The other quantities are unchecked. No measured shift was compared for Ra. No measured shift was compared for Yb.", "limits": "There is no silicon channel, gate metal or fixed charge, and the layer was put at the interface by hand. The potentials have no explicit long-range electrostatics. PET-MAD's energies favour large dipoles more than r²SCAN's do, so it probably exaggerates differences between layers. The slab's free faces can set its gap. The melt's height is fixed by an assumed volume for each oxide, which the added thickness mostly repeats.", "note": "This is one small glass. Its step scatters from glass to glass by 0.6 to 1.2 V, depending on the layer, so only the mean of many is a prediction. A state's shares are of its weight inside VASP's PAW spheres, and another division would give other shares.", "zero_of_the_shifts": "The blank only adds HfO₂ to HfO₂, which should shift nothing, yet its vacuum step lies 0.26 ± 0.05 V from that of the stack with no layer, for an unknown cause. So the zero of these shifts is unsure by about that much, and those from the blank were mostly more negative than the measured ones.", "threshold_shift_of_all_cells_V": {"mean": -0.791, "standard_error": 0.085, "cells": 128, "mean_from_the_stack_with_no_layer": -0.526}, "r2SCAN": {"vacuum_step_hafnia_less_silica_eV": 0.067, "slab_gap_eV": 3.777, "highest_filled_state_shares": {"Si": 0.0, "O": 0.95, "Hf": 0.05, "Yb": 0.0, "Ra": 0.0}, "lowest_empty_state_shares": {"Si": 0.13, "O": 0.4, "Hf": 0.27, "Yb": 0.12, "Ra": 0.08}, "threshold_shift_V": -1.908, "largest_force_left_eV_per_angstrom": 0.101, "dopants": {"Ra": {"effective_coordination_number": 5.85, "oxygen_bond_angstrom": 2.791, "share_of_its_oxygens_on_Si": 0.33, "share_of_its_oxygens_on_Hf": 0.79}, "Yb": {"effective_coordination_number": 4.81, "oxygen_bond_angstrom": 2.184, "share_of_its_oxygens_on_Si": 0.26, "share_of_its_oxygens_on_Hf": 0.84}}, "Si_O_Si_bridges": 44, "oxygens_on_one_Si": 8, "O_O_bonds": 0}, "structure_from_the_learned_potentials": {"cell_angstrom": [10.5, 10.5, 30.0], "elements": "Si O O O O Si Si O O O Si O Si O O Si Si O Si Si O O O O O O O Si O O Si O O O O O O O Si O Si Si O O Si O Si O O O O Si O O O O Si O O O Si O O Si O O Si O O Si Si Si O O O O Hf O O Hf Hf O O O O O Hf O O O O O Hf O O O Hf O O O O O O Hf O O Hf Hf Hf O O O O O Hf O O Hf Hf Hf O O Hf O O Hf O O O O Hf Hf O O Hf O Hf O Hf Hf O Hf Hf O Yb O Yb O O O Ra Ra Ra O O Yb O O Yb Ra O O", "tags": "111110100100100011010101010011010011110010011010100100100001111001011011112111211211121112121122212211112122121221111112222221212122112222122222111111111111111111", "positions_angstrom": [[9.504, 3.287, 12.516], [5.854, 4.153, 12.649], [3.26, 9.294, 10.808], [3.862, 9.264, 16.229], [8.442, 4.408, 13.051], [1.683, 9.349, 6.068], [9.139, 6.919, 9.708], [3.358, 4.165, 8.664], [4.925, 0.256, 5.826], [8.426, 8.196, 10.337], [9.61, 0.079, 6.252], [5.833, 0.377, 8.293], [3.135, 1.278, 13.367], [0.012, 7.313, 8.945], [5.95, 8.423, 5.496], [5.747, 9.278, 8.562], [7.929, 1.859, 10.18], [2.197, 1.996, 14.438], [7.364, 8.308, 6.34], [5.835, 2.509, 12.323], [2.105, 6.207, 7.912], [0.371, 4.198, 12.355], [8.967, 1.576, 6.074], [4.186, 4.436, 15.643], [4.511, 8.769, 7.617], [5.539, 8.632, 10.002], [7.072, 8.589, 7.924], [4.584, 9.181, 6.023], [8.054, 0.268, 10.523], [2.178, 0.697, 12.171], [1.116, 0.447, 8.373], [4.213, 2.259, 12.588], [8.209, 4.13, 6.765], [3.106, 8.949, 5.345], [1.996, 6.4, 16.743], [1.174, 6.723, 12.3], [6.449, 2.323, 10.798], [7.086, 9.044, 12.391], [8.014, 2.541, 6.997], [8.266, 6.064, 8.665], [8.373, 9.426, 11.399], [0.682, 6.831, 7.54], [0.907, 7.991, 6.462], [9.658, 9.489, 12.327], [6.15, 7.895, 13.003], [1.533, 2.036, 8.358], [4.015, 9.059, 14.62], [8.243, 2.182, 8.568], [1.551, 5.048, 10.285], [2.145, 10.183, 7.38], [6.48, 2.259, 6.589], [2.601, 0.298, 10.668], [10.131, 0.107, 7.81], [10.202, 5.732, 6.884], [6.651, 1.697, 13.411], [7.892, 6.78, 6.171], [8.597, 5.654, 7.115], [3.987, 2.076, 7.398], [8.492, 9.428, 5.933], [9.551, 5.907, 10.903], [0.521, 5.55, 11.446], [3.627, 6.628, 10.007], [9.037, 2.665, 11.092], [5.31, 1.259, 7.03], [0.48, 10.253, 5.374], [3.398, 1.535, 9.914], [3.064, 2.584, 8.596], [1.22, 10.466, 9.895], [4.791, 7.536, 12.152], [2.675, 5.5, 9.231], [4.22, 7.994, 10.684], [6.994, 4.882, 13.571], [3.727, 9.708, 21.057], [8.171, 2.269, 19.194], [2.001, 9.244, 22.841], [2.856, 7.983, 14.298], [8.595, 0.898, 17.434], [6.875, 4.557, 15.128], [9.0, 9.244, 22.84], [3.219, 0.719, 17.313], [1.96, 9.566, 19.87], [3.751, 8.917, 24.654], [0.834, 7.826, 19.949], [0.121, 1.768, 17.004], [7.429, 0.026, 21.021], [1.997, 1.271, 22.64], [9.164, 4.168, 19.878], [8.161, 5.754, 18.428], [2.224, 4.589, 19.221], [5.5, 3.992, 22.84], [0.115, 7.614, 15.164], [9.001, 3.996, 22.843], [4.618, 7.801, 21.046], [3.232, 7.748, 19.596], [3.75, 1.225, 24.594], [0.249, 6.477, 24.604], [3.752, 10.356, 23.123], [1.817, 9.537, 17.761], [7.25, 6.476, 24.599], [2.001, 3.995, 22.838], [5.533, 3.979, 18.188], [7.301, 4.865, 20.767], [2.145, 1.06, 19.193], [6.354, 5.655, 19.053], [0.253, 3.666, 24.653], [6.125, 7.69, 19.808], [5.5, 7.771, 24.23], [0.249, 10.358, 23.124], [5.667, 3.27, 16.297], [7.249, 3.666, 24.655], [0.305, 10.269, 21.013], [0.249, 8.919, 24.653], [8.998, 1.272, 22.643], [2.879, 2.74, 17.424], [0.252, 1.175, 15.081], [8.986, 0.275, 15.492], [0.07, 5.295, 20.925], [9.179, 0.958, 20.512], [1.895, 6.187, 20.424], [9.0, 7.772, 24.23], [9.001, 6.523, 22.646], [3.752, 6.475, 24.602], [5.5, 2.52, 24.229], [5.498, 1.271, 22.643], [0.25, 1.225, 24.596], [1.253, 2.844, 18.665], [7.248, 8.917, 24.654], [10.237, 4.168, 18.224], [5.498, 6.519, 22.646], [7.037, 9.975, 17.141], [9.0, 2.52, 24.229], [1.999, 7.773, 24.233], [4.878, 1.424, 16.071], [5.14, 6.583, 17.694], [0.251, 5.11, 23.131], [5.501, 9.242, 22.838], [3.751, 5.109, 23.128], [7.251, 1.224, 24.6], [1.714, 8.24, 16.209], [7.251, 5.107, 23.128], [1.999, 6.523, 22.649], [2.0, 2.52, 24.226], [7.252, 10.358, 23.126], [3.75, 3.666, 24.653], [0.668, 8.527, 13.352], [10.451, 2.613, 20.324], [5.454, 8.751, 17.834], [1.263, 9.98, 14.907], [4.007, 10.466, 13.833], [4.512, 0.004, 18.54], [8.841, 8.003, 20.303], [3.112, 5.083, 13.544], [9.544, 5.317, 16.069], [9.841, 2.27, 13.687], [5.58, 8.56, 14.406], [6.76, 0.472, 15.136], [9.311, 10.287, 18.89], [3.868, 5.804, 21.032], [3.477, 5.15, 17.502], [5.417, 1.906, 20.148], [7.386, 2.181, 16.389], [6.881, 6.5, 13.327]]}, "structure_after_r2SCAN": {"cell_angstrom": [10.5, 10.5, 30.0], "elements": "Si O O O O Si Si O O O Si O Si O O Si Si O Si Si O O O O O O O Si O O Si O O O O O O O Si O Si Si O O Si O Si O O O O Si O O O O Si O O O Si O O Si O O Si O O Si Si Si O O O O Hf O O Hf Hf O O O O O Hf O O O O O Hf O O O Hf O O O O O O Hf O O Hf Hf Hf O O O O O Hf O O Hf Hf Hf O O Hf O O Hf O O O O Hf Hf O O Hf O Hf O Hf Hf O Hf Hf O Yb O Yb O O O Ra Ra Ra O O Yb O O Yb Ra O O", "tags": "111110100100100011010101010011010011110010011010100100100001111001011011112111211211121112121122212211112122121221111112222221212122112222122222111111111111111111", "positions_angstrom": [[9.625, 3.262, 12.503], [5.953, 4.18, 12.66], [3.278, 9.25, 10.794], [4.028, 9.288, 16.194], [8.554, 4.37, 13.025], [1.683, 9.349, 6.068], [9.147, 6.912, 9.724], [3.358, 4.165, 8.664], [4.925, 0.256, 5.826], [8.424, 8.194, 10.313], [9.61, 0.079, 6.252], [5.833, 0.377, 8.293], [3.271, 1.287, 13.345], [0.012, 7.313, 8.945], [5.95, 8.423, 5.496], [5.747, 9.278, 8.562], [8.004, 1.866, 10.194], [2.35, 2.048, 14.402], [7.364, 8.308, 6.34], [5.94, 2.542, 12.327], [2.105, 6.207, 7.912], [0.472, 4.199, 12.346], [8.967, 1.576, 6.074], [4.404, 4.443, 15.62], [4.511, 8.769, 7.617], [5.559, 8.63, 9.993], [7.072, 8.589, 7.924], [4.584, 9.181, 6.023], [8.136, 0.273, 10.51], [2.285, 0.676, 12.176], [1.116, 0.447, 8.373], [4.32, 2.27, 12.534], [8.209, 4.13, 6.765], [3.106, 8.949, 5.345], [2.236, 6.431, 16.631], [1.246, 6.734, 12.306], [6.535, 2.348, 10.794], [7.157, 9.071, 12.365], [8.014, 2.541, 6.997], [8.266, 6.064, 8.665], [8.446, 9.425, 11.381], [0.682, 6.831, 7.54], [0.907, 7.991, 6.462], [9.764, 9.44, 12.261], [6.263, 7.883, 12.972], [1.533, 2.036, 8.358], [4.161, 9.079, 14.59], [8.243, 2.182, 8.568], [1.543, 5.066, 10.261], [2.145, 10.183, 7.38], [6.48, 2.259, 6.589], [2.64, 0.267, 10.664], [10.131, 0.107, 7.81], [10.202, 5.732, 6.884], [6.776, 1.727, 13.398], [7.892, 6.78, 6.171], [8.597, 5.654, 7.115], [3.987, 2.076, 7.398], [8.492, 9.428, 5.933], [9.592, 5.919, 10.916], [0.566, 5.568, 11.468], [3.662, 6.606, 9.994], [9.147, 2.658, 11.062], [5.31, 1.259, 7.03], [0.48, 10.253, 5.374], [3.413, 1.516, 9.89], [3.064, 2.584, 8.596], [1.249, 10.457, 9.889], [4.894, 7.505, 12.13], [2.675, 5.5, 9.231], [4.262, 7.96, 10.693], [7.129, 4.898, 13.554], [3.922, 9.729, 21.031], [8.388, 2.278, 19.168], [2.208, 9.257, 22.797], [2.977, 8.038, 14.239], [8.792, 0.928, 17.414], [7.052, 4.608, 15.12], [9.207, 9.257, 22.795], [3.398, 0.75, 17.301], [2.173, 9.596, 19.827], [3.958, 8.931, 24.609], [1.09, 7.845, 19.859], [0.298, 1.809, 16.962], [7.658, 0.042, 20.996], [2.204, 1.285, 22.595], [9.369, 4.196, 19.834], [8.333, 5.738, 18.423], [2.408, 4.652, 19.155], [5.707, 4.006, 22.795], [0.254, 7.695, 15.177], [9.208, 4.009, 22.799], [4.823, 7.83, 21.012], [3.494, 7.788, 19.535], [3.957, 1.238, 24.55], [0.456, 6.49, 24.56], [3.959, 10.37, 23.079], [2.013, 9.551, 17.721], [7.458, 6.489, 24.555], [2.208, 4.009, 22.794], [5.717, 4.005, 18.17], [7.497, 4.875, 20.746], [2.303, 1.075, 19.126], [6.54, 5.664, 19.06], [0.46, 3.679, 24.608], [6.331, 7.699, 19.79], [5.707, 7.785, 24.185], [0.456, 10.372, 23.08], [5.866, 3.297, 16.291], [7.456, 3.679, 24.61], [0.52, 10.278, 20.976], [0.456, 8.933, 24.608], [9.205, 1.285, 22.598], [3.048, 2.768, 17.384], [0.41, 1.195, 15.07], [9.164, 0.299, 15.467], [0.287, 5.32, 20.881], [9.403, 0.97, 20.473], [2.095, 6.216, 20.385], [9.207, 7.785, 24.186], [9.208, 6.536, 22.601], [3.959, 6.489, 24.557], [5.707, 2.534, 24.185], [5.705, 1.284, 22.599], [0.457, 1.239, 24.552], [1.444, 2.886, 18.627], [7.456, 8.93, 24.61], [10.436, 4.194, 18.189], [5.705, 6.532, 22.602], [7.206, 10.007, 17.108], [9.207, 2.534, 24.184], [2.206, 7.786, 24.189], [5.068, 1.463, 16.051], [5.371, 6.595, 17.649], [0.458, 5.124, 23.086], [5.708, 9.256, 22.793], [3.958, 5.123, 23.084], [7.458, 1.238, 24.556], [1.89, 8.272, 16.177], [7.458, 5.121, 23.083], [2.206, 6.536, 22.604], [2.208, 2.534, 24.181], [7.459, 10.372, 23.082], [3.957, 3.68, 24.609], [0.799, 8.559, 13.358], [10.65, 2.645, 20.28], [5.627, 8.76, 17.833], [1.436, 10.031, 14.881], [4.172, 10.491, 13.8], [4.677, 0.007, 18.5], [9.078, 8.009, 20.296], [3.211, 5.007, 13.543], [9.641, 5.408, 16.081], [10.0, 2.216, 13.627], [5.704, 8.525, 14.38], [6.936, 0.518, 15.143], [9.529, 10.328, 18.84], [4.062, 5.849, 20.998], [3.693, 5.184, 17.455], [5.713, 1.873, 20.104], [7.579, 2.206, 16.361], [7.052, 6.51, 13.245]]}, "run_times": ["melt and quench of 2 cells with the learned potential PET-MAD, 64 runs (162 atoms): 2,057 to 6,083 s each on 4 vCPUs (AMD EPYC, Intel Xeon).", "r²SCAN relaxation in VASP, 128 runs (162 atoms): 1,213 to 7,098 s each on 16 vCPUs (AMD EPYC, Intel Xeon).", "HSE06 single point in VASP, 4 runs (162 atoms): 1,849 to 2,240 s each on 16 vCPUs (AMD EPYC, Intel Xeon)."]}